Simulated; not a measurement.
{"formula": "Ba4Au3Ge20", "space_group": "Pm-3n", "property": "sound speeds, the Debye temperature, and rough estimates of the thermal conductivity", "method": {"name": "Christoffel's equation for sound, starting from the crystal as relaxed in optB88-vdW", "program": "VASP 6.6.1", "in_general": "The elastic constants, from strained cells in the ground state's own method, give the speeds and the Debye temperature. Cahill's model gives the conductivity of a glass, and Slack's formula a rough one for the crystal, with no scattering calculated and the anharmonicity guessed from Poisson's ratio. In our test on 51 measured crystals, with r²SCAN's elastic constants, Slack's was typically off by a factor of 2.6, either way. The ground state's own program gives the stresses. Our own scripts fit the elastic constants to them, and apply the published formulas."}, "values": {"longitudinal_sound_speed_of_a_polycrystal_in_km/s": null, "shear_sound_speed_of_a_polycrystal_in_km/s": null, "Debye_mean_of_the_sound_speeds_in_km/s": null, "highest_sound_speed_in_any_direction_in_km/s": null, "lowest_sound_speed_in_any_direction_in_km/s": null, "acoustic_impedance_of_a_polycrystal_in_MRayl": null, "Debye_temperature_from_the_elastic_constants_in_K": null, "least_lattice_thermal_conductivity_at_300_K_by_Cahill's_model_in_W/(m_K)": null, "lattice_thermal_conductivity_at_300_K_by_Slack's_formula_in_W/(m_K)": null}, "structure": {"cell": {"a": 10.923}, "sites": [["Ba", "2a", 0, 0, 0], ["Ba", "6c", 0.25, 0, 0.5], ["Au", "6d", 0.25, 0.5, 0], ["Ge", "16i", 0.1831, 0.1831, 0.1831], ["Ge", "24k", 0, 0.1165, 0.3091]], "relaxed_in": "optB88-vdW", "starting_structure": "a calculated one from the Materials Project"}, "notes_on_the_results": {"notes": ["Sound, from the elastic constants by VASP's optB88-vdW: not settled, since a strained cell's calculation failed."]}, "run_times": {"this_calculation": ["The learned potential PET-OMat, finite-difference Hessian to precondition DFT's relaxation (54 atoms): 14 s on 4 vCPUs (AMD EPYC).", "VASP, optB88-vdW relaxation in a fixed cell for the elastic constants, unfinished (54 atoms, 6×6×6 k-mesh): 10 h on 32 vCPUs (AMD EPYC).", "Together these used 320 vCPU-hours."]}}